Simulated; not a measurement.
{"formula": "K(HF)(H2PO4)", "space_group": "P2_1/c", "property": "band gap under pressure", "method": {"name": "r²SCAN, from cells of slightly less and more volume with the shape and atoms relaxed, at 0 K", "program": "dft", "known_error": "In our tests of r²SCAN on nine mostly stiff crystals without moments, the gap's dE/d ln V was on average 1.0 eV from the measured one and its dE/dP 7 meV per GPa, though a soft crystal's error per GPa can be many times that."}, "notes": ["The remaining notes are on the crystal's structure and ground state.", "The gap in r²SCAN is typically 20 to 30% too narrow, by our tests."], "values": {"gap_slope_with_pressure_meV_per_GPa": 155, "gap_slope_with_log_volume_eV": -3.35, "least_direct_gap_slope_with_log_volume_eV": -3.35, "hydrostatic_bulk_modulus_GPa": 21.5}, "structure": {"cell": {"a": 6.166, "b": 12.117, "c": 6.985, "beta": 115.51}, "sites": [["K", "4e", 0.1417, 0.1326, 0.386], ["H", "4e", 0.0264, 0.6139, 0.7045], ["H", "4e", 0.4558, 0.7075, 0.2823], ["H", "4e", 0.4711, 0.5192, 0.3106], ["P", "4e", 0.3496, 0.6407, 0.5927], ["O", "4e", 0.0995, 0.6671, 0.5687], ["O", "4e", 0.3667, 0.6208, 0.3856], ["O", "4e", 0.4456, 0.5366, 0.7411], ["O", "4e", 0.475, 0.2386, 0.7889], ["F", "4e", 0.0262, 0.0752, 0.6934]], "relaxed_in": "r²SCAN", "starting_structure": "a measured one from the Crystallography Open Database"}, "ground_state": {"method": "r²SCAN", "program": "dft", "energy_above_hull_meV_per_atom": 0, "band_gap_eV": 6.54, "magnetic_order": "none"}, "notes_on_the_results": {"notes": ["With 2% less and more volume (steps of 0.02 in ln V), and the shape and atoms relaxed, the pressure changes by +0.46 and −0.40 GPa, which is a bulk modulus of 21.5 GPa. Each 1% of volume changes a by 0.45%, b by 0.42% and c by 0.03%, and the angles too.", "The r²SCAN gap changes by +68 meV when squeezed and by −66 meV when stretched, so dE/d ln V is −3.35 eV and dE/dP is 155.4 meV per GPa.", "The gap stays direct, so the least direct gap has nearly the same slope."]}, "run_times": {"this_property": ["r²SCAN relaxation in a fixed cell, 9 runs (40 atoms, 108 k-points): from 23 s (2 steps) to 66 s (9 steps) on 16 vCPUs (AMD EPYC), summing to 6.5 min.", "r²SCAN single point with band energies, 3 runs (40 atoms, 20 k-points): from 11 s (bands at 28 k-points) to 13 s (bands at 36 k-points) on 16 vCPUs (AMD EPYC), summing to 35 s.", "Together these used 1.9 vCPU-hours."]}}